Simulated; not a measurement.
{"formula": "Rb2WF7", "space_group": "C2/c", "property": "orbital make-up of the electronic states", "method": {"name": "r²SCAN+U (U = 3 eV on W), with Löwdin's projections of the states", "program": "our DFT code", "known_error": "In our tests on eleven compounds of Cr to Ni, VASP's U, which acts on other orbitals than our DFT code's, gave the d states 1 to 9 points more of the valence edge, in one made the lowest empty state another band's, and moved the d states' centre up by up to 0.4 eV and the anion's p down by up to 0.6 in the five where those were compared, while another choice of orbitals often changes a share by 10 to 60% of itself."}, "notes": ["Our DFT code projects the states on free atoms' orbitals, made orthogonal by Löwdin's method, and our own script averages over energy, so counts and shares are approximate.", "A shell's centre is the mean energy of the middle 80% of its filled states, over all its element's atoms, and its marks are the means around their 10% and 90% points. Its count includes its share of the bonds, so a formally empty shell has one too.", "What a shell has below the lowest energy that is counted, as in the 2s bands of N, O and F, is left out, so its count can be short.", "Energies are from the valence-band top, and states are counted down to −12 eV, or −17 for Rb 4p. A shell may have gaps between its marks, so its centre is a mean and needn't be a level. Weight in a distant band can pull a mark far out, and the centre too.", "The U lowers the filled states of the shell that it acts on and raises the empty ones, so these figures depend on its size.", "The shares of the highest filled and the lowest empty state are means over any states that are degenerate with them. Those within 0.3 eV can differ, since a flatter band nearby can outweigh that state.", "The rest of the states lies in shells that aren't named, such as most elements' outer s, or in no orbital, as between the atoms. Most metals' empty p shells aren't projected on, so their neighbours' counts and shares take in part of that weight.", "These states are calculated without spin–orbit coupling, which would split Rb 4p and W 5d.", "The remaining notes are on the crystal's structure and ground state.", "The gap in r²SCAN+U may be too narrow, but a U on Mo or W can also open a gap in a crystal that is really a metal.", "The magnetic orders were compared without spin–orbit coupling, which is strong on W, and can change which is lowest.", "r²SCAN+U can choose the wrong magnetic order, or give one to a crystal that really has none.", "A U can give moments to a compound with one d electron that really has none, as it does the metal SrVO₃, and VO₂, whose ions really pair."], "caution": "The crystal's structure or ground state is in some doubt; see the notes after the results.", "values": {"filled_shells": {"Rb 4p": {"electrons_per_atom": 6.0, "centre_eV": -9.65, "lower_mark_eV": -9.8, "upper_mark_eV": -9.2}, "W 5d": {"electrons_per_atom": 2.9, "centre_eV": -5.55, "lower_mark_eV": -7.0, "upper_mark_eV": -0.1}, "F 2p": {"electrons_per_atom": 5.6, "centre_eV": -4.63, "lower_mark_eV": -6.6, "upper_mark_eV": -3.1}}, "shares_within_0.3_eV_of_the_valence_band_top_percent": {"W 5d": 57, "F 2p": 39, "the rest": 3}, "shares_within_0.3_eV_of_the_conduction_band_bottom_percent": {"W 5d": 72, "F 2p": 23, "the rest": 5}, "shares_of_the_highest_filled_state_percent": {"W 5d": 57, "F 2p": 40, "the rest": 3}, "shares_of_the_lowest_empty_state_percent": {"W 5d": 72, "F 2p": 23, "the rest": 5}, "other_spins_edge_below_the_valence_band_top_eV": 2.48, "other_spins_edge_above_the_conduction_band_bottom_eV": 0.54, "top_and_bottom_have_opposite_spins": false}, "structure": {"cell": {"a": 13.977, "b": 6.606, "c": 10.189, "beta": 133.74}, "sites": [["Rb", "8f", 0.1568, 0.1717, 0.2395], ["W", "4e", 0, 0.7037, 0.25], ["F", "4e", 0, 0.401, 0.25], ["F", "8f", 0.0809, 0.0513, 0.9091], ["F", "8f", 0.1002, 0.3003, 0.6821], ["F", "8f", 0.1556, 0.3823, 0.99]], "relaxed_in": "r²SCAN+U (U = 3 eV on W)", "starting_structure": "a calculated one from the Alexandria database"}, "ground_state": {"method": "r²SCAN+U", "program": "our DFT code", "energy_above_hull_meV_per_atom": 18, "magnetic_order": "ferromagnetic", "kind_of_order_is_decided_in_this_method": false}, "notes_on_the_results": {"notes": ["The highest energy at which Rb 4p holds most of the states is −9.50 eV, and the next band begins 2.35 eV above that.", "The remaining notes are on the crystal's structure and ground state.", "The crystal lies 18 meV per atom above another structure of this formula, one built by analogy with a form of Rb₂TaF₇, in space group Pmmn.", "The magnetic order is undecided, since the lowest states are too close to rank with confidence.", "The gap depends on the order: in r²SCAN+U and on the same k-points, another state, with opposed spins and no net moment, has a gap that is 0.05 eV wider.", "The electrons with a U may settle in several states, and this is the lowest that a search found in this cell."]}, "run_times": {"this_property": ["Our DFT code, r²SCAN+U single point with density of states (20 atoms, 5×5×5 k-mesh, 10×10×10 k-mesh for the density of states, spin-polarised): 2.6 min on 16 vCPUs (Intel Xeon)."]}}